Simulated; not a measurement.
{"formula": "BaZnO2", "space_group": "Cmcm", "property": "electric field gradients and quadrupole couplings", "method": {"name": "r²SCAN", "program": "dft", "known_error": "In our tests on 74 crystals, 83 quadrupole couplings of various elements lay typically 10% from the measured ones, and within 25% four times in five, though small ones can be far off."}, "notes": ["The gradients are for atoms at rest. Vzz is the tensor's principal value of largest size. A coupling is the size of eQVzz/h, for the isotope's tabulated quadrupole moment Q (Stone, IAEA, INDC(NDS)-0833, 2021). A site's number counts its element's sites in the structure's order.", "The remaining notes are on the crystal's structure and ground state.", "The gap in r²SCAN is typically 20 to 30% too narrow, by our tests."], "caution": "The crystal's structure or ground state is in some doubt; see the notes after the results.", "structure": {"cell": {"a": 3.478, "b": 11.986, "c": 5.945}, "sites": [["Ba", "4c", 0, 0.3728, 0.25], ["Zn", "4c", 0, 0.1073, 0.25], ["O", "4a", 0, 0, 0], ["O", "4c", 0, 0.691, 0.25]], "relaxed_in": "r²SCAN", "starting_structure": "a calculated one from the Alexandria database"}, "values": {"sites": {"Ba": {"Vzz_1e21_V_per_m2": 4.97, "asymmetry": 0.78, "isotope": "137Ba", "quadrupole_coupling_size_MHz": 28.4, "highest_NQR_line_MHz": 15.6}, "Zn": {"Vzz_1e21_V_per_m2": -1.73, "asymmetry": 0.48, "Vzz_axis": "along a", "isotope": "67Zn", "quadrupole_coupling_size_MHz": 5.11, "highest_NQR_line_MHz": 1.47}, "O1": {"Vzz_1e21_V_per_m2": 7.79, "asymmetry": 0.12, "isotope": "17O", "quadrupole_coupling_size_MHz": 4.82, "highest_NQR_line_MHz": 1.44}, "O2": {"Vzz_1e21_V_per_m2": 6.37, "asymmetry": 0.3, "isotope": "17O", "quadrupole_coupling_size_MHz": 3.94, "highest_NQR_line_MHz": 1.16}}}, "ground_state": {"method": "r²SCAN", "program": "dft", "energy_above_hull_meV_per_atom": 6, "magnetic_order": "none"}, "notes_on_the_results": {"notes": ["The remaining notes are on the crystal's structure and ground state.", "The crystal lies 6 meV per atom above another structure of this formula, a measured one (COD 1540010) in space group P3_121."]}, "run_times": {"this_property": ["r²SCAN single point with electric field gradients (8 atoms, 384 k-points): 10 s on 4 vCPUs (AMD EPYC)."]}}